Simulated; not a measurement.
{"formula": "CrMn2Ru", "space_group": "P4/mmm", "property": "relaxed structure and formation energy", "method": {"name": "r²SCAN", "program": "dft", "known_error": "On magnetic metals in our tests, it missed measured formation enthalpies by 0.08 eV per atom and volumes by 2% on average. Its competing phases and elements may have used any of our builds. Put on one zero, their energies agreed within 0.13 meV per atom in nine of ten, but about one magnetic run in fifty ended in another state."}, "notes": ["A learned potential took the relaxation's first steps, and DFT finished it. No distortion of lower symmetry was looked for, except any that an order of spins or orbitals brings, so the crystal may be unstable against one.", "The hull is built from a list of measured and predicted phases of these elements, in the same method. Most of those were relaxed by a learned potential and then loosely by DFT, which in a few left the potential's cell as it was.", "In our tests the cohesive energies of 22 transition metals missed by 0.4 eV per atom on average, and a compound carries its elements' errors in proportion.", "The states at the Fermi level are averaged over about 0.1 eV.", "r²SCAN puts the magnetic metals Cr, Fe and Co too low in energy beside many of their compounds, so one that has been made can seem unstable, most of all where that element is among its competing phases. In our tests, the formation energies of CoSb, Co₂P, Zr₂Co, HfCo₂, FeGe, FeSi and Cr₃Si lay about 0.1 to 0.2 eV per atom above measured ones, but those of Pt's alloys with Cr or Fe (CrPt₃, FePt, FePt₃ and Fe₃Pt) lay about as far below.", "r²SCAN can give a metal moments that are too large, or that the real one lacks, and can choose the wrong order.", "r²SCAN's large moments on Mn made several metals' volumes over 5% too large in our tests."], "values": {"formation_energy_eV_per_atom": -0.165, "energy_above_hull_meV_per_atom": 0, "cohesive_energy_eV_per_atom": 4.23, "band_gap_eV": 0.0, "states_at_fermi_level_per_eV_per_atom": 0.3, "unenhanced_sommerfeld_coefficient_mJ_per_K2_per_mol_of_atoms": 0.72, "density_g_per_cm3": 7.98, "volume_Å3_per_atom": 13.68, "magnetic_order": "ferrimagnetic", "kind_of_order_is_decided_in_this_method": true, "net_moment_μB_per_formula_unit": 4.06, "dimensions_of_bonding": 3, "is_polar": false, "nearest_neighbours_Å": {"Cr–Mn": 2.61, "Mn–Ru": 2.61}, "neighbours": {"Cr": "8 Mn at 2.61 Å, 4 Ru at 2.98 Å and 2 Cr at 3.07 Å", "Mn": "4 Cr at 2.61 Å, 4 Ru at 2.61 Å and 6 Mn (4 at 2.98 and 2 at 3.07 Å)", "Ru": "8 Mn at 2.61 Å, 4 Cr at 2.98 Å and 2 Ru at 3.07 Å"}, "lowest_mixture_of_other_formulas": [{"formula": "Mn3Ru", "space_group": "P4/mmm", "share_of_atoms": 0.5, "formation_energy_eV_per_atom": -0.151, "structure_is_from": "our own calculations"}, {"formula": "MnRu", "space_group": "Pm-3m", "share_of_atoms": 0.25, "formation_energy_eV_per_atom": -0.122, "structure_is_by_analogy": true}, {"formula": "Cr", "share_of_atoms": 0.25}], "energy_above_that_mixture_meV_per_atom": -59}, "structure": {"cell": {"a": 4.221, "c": 3.071}, "sites": [["Cr", "1a", 0, 0, 0], ["Mn", "2e", 0, 0.5, 0.5], ["Ru", "1c", 0.5, 0.5, 0]], "relaxed_in": "r²SCAN", "before_relaxation": {"source": "a calculated one from the Alexandria database", "space_group": "P4/mmm", "cell": {"a": 4.152, "c": 3.054}, "sites": [["Cr", "1a", 0, 0, 0], ["Mn", "2e", 0, 0.5, 0.5], ["Ru", "1c", 0.5, 0.5, 0]]}}, "notes_on_the_results": {"notes": ["The formation energy is relative to antiferromagnetic bcc Cr, antiferromagnetic δ-Mn (lower in r²SCAN than its usual form) and hcp Ru.", "Another structure of this formula, one built by analogy in space group Fm-3m, lies 10 meV per atom above the crystal."]}, "run_times": {"relaxation_and_ground_state": ["The learned potential PET-OMat, first guess at the structure, which DFT may not use (4 atoms): 8 s on 4 vCPUs (AMD EPYC).", "r²SCAN single point (4 atoms, 160 k-points, spin-polarised): 64 s on 4 vCPUs (AMD EPYC).", "r²SCAN relaxation (4 atoms, 768 k-points, spin-polarised, 6 steps): 15 s on 4 vCPUs (AMD EPYC).", "r²SCAN relaxation, 5 runs (spin-polarised): from 8 s (4 atoms, 672 k-points, 5 steps) to 23 s (4 atoms, 3,744 k-points, 6 steps) on 16 vCPUs (AMD EPYC), summing to 86 s.", "r²SCAN single point, 11 runs (spin-polarised, light settings): from 9 s (4 atoms, 784 k-points) to 24 s (8 atoms, 400 k-points) on 4 vCPUs (AMD EPYC), summing to 2.4 min.", "r²SCAN single point (8 atoms, 8×8×8 k-mesh, spin-polarised, light settings): 10 s on 16 vCPUs (AMD EPYC).", "r²SCAN single point with band energies (4 atoms, 3,630 k-points, bands at 354 k-points, spin-polarised): 12 s on 16 vCPUs (AMD EPYC).", "Together these used 44 vCPU-minutes."]}}